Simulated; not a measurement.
{"formula": "Mg2PaNpO8", "space_group": "Cmmm", "property": "Bader charges", "method": {"name": "r²SCAN, with Bader's analysis of the density", "program": "our DFT code", "known_error": "In our tests on over 100 crystals, our DFT code's and VASP's mean charges of an element differed by 0.01 e in the median, and by about 0.3 e at most, in perchlorates, where our DFT code's match a calculation with all the electrons."}, "notes": ["Sites are numbered by element in the order of the structure's list, and are given only where an element's atoms differ by 0.05 e or more.", "A Bader charge is not an oxidation state: in a salt it's usually smaller, and in an alloy it also counts how the atoms share the space.", "Our own script averages the atoms' charges, and gives any maximum of the density on a bond between two like atoms of a non-metal or metalloid to those atoms.", "The values leave out spin–orbit coupling.", "The remaining notes are on the crystal's structure and ground state.", "Few compounds of Pa have been made, so a missing competing phase is likelier than usual.", "Where empty 5f levels set the gap, that in r²SCAN can be far narrower than a hybrid functional's, and we haven't tested it against measurement.", "With spin–orbit coupling a gap in r²SCAN is usually too narrow, so it needn't be nearer the real one than the gap without."], "structure": {"cell": {"a": 6.605, "b": 6.609, "c": 6.99}, "sites": [["Mg", "4k", 0, 0, 0.2409], ["Pa", "2b", 0.5, 0, 0], ["Np", "2c", 0.5, 0, 0.5], ["O", "4g", 0.1945, 0, 0], ["O", "4h", 0.211, 0, 0.5], ["O", "8n", 0, 0.3055, 0.2682]], "relaxed_in": "r²SCAN", "starting_structure": "a calculated one from the Alexandria database"}, "values": {"mean_charges_e": {"Mg": 1.78, "Pa": 2.97, "Np": 2.95, "O": -1.18}, "charges_of_unlike_sites_e": {"O1": -1.33, "O2": -1.06, "O3": -1.17}, "mean_basin_volumes_Å3": {"Mg": 5.0, "Pa": 15.9, "Np": 13.2, "O": 14.2}}, "ground_state": {"method": "r²SCAN", "program": "our DFT code", "energy_above_hull_meV_per_atom": 58, "magnetic_order": "none"}, "run_times": {"this_property": ["Our DFT code, r²SCAN single point with Bader charges (12 atoms, 256 k-points): 45 s on 4 vCPUs (Intel Xeon)."]}}